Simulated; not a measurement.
{"formula": "KHF2", "space_group": "I4/mcm", "property": "the optical frequencies, with the atoms that move in each", "method": {"name": "lattice dynamics at Γ, starting from the crystal as relaxed in HSEsol", "program": "our DFT code", "run_in": "HSEsol", "as_run": ["Our DFT code calculated the vibrations at Γ by perturbation theory in HSEsol, for the relaxed crystal."], "in_general": "The harmonic frequencies at the zone centre of the primitive cell are calculated in the ground state's own method and magnetic order, for a metal or an insulator. They leave out the longitudinal shift, anharmonicity and the rest of the zone, so they can't show that a crystal is stable. Against 15 or more crystals' measurements, r²SCAN's and HSE06's highest frequency was typically 2 or 3% off, more if soft. Our DFT code gives the force constants, or VASP the forces on displaced atoms, from which our own scripts take them. The scripts impose the crystal's symmetry and the acoustic sum rule, and find the modes."}, "notes": ["Our DFT code calculated the vibrations at Γ by perturbation theory in HSEsol, for the relaxed crystal."], "values": {"lowest_optical_vibration_at_Γ_in_cm⁻¹": 106, "highest_vibration_at_Γ_without_the_longitudinal_shift_in_cm⁻¹": 1494}, "structure": {"cell": {"a": 5.595, "c": 6.719}, "sites": [["K", "4a", 0, 0, 0.25], ["H", "4d", 0, 0.5, 0], ["F", "8h", 0.1428, 0.6428, 0]], "relaxed_in": "HSEsol", "starting_structure": "a measured one from the Crystallography Open Database"}, "notes_on_the_results": {"notes": ["Optical vibrations at Γ in cm⁻¹, each with the element that has the largest share of its kinetic energy: 106 (×2, 59% K), 112 (97% F), 136 (×2, 63% F), 143 (×2, 59% F), 144 (100% F), 151 (50% K), 152 (71% K), 176 (×2, 84% F), 197 (71% F), 657 (100% F), 666 (100% F), 1254 (×2, 97% H), 1267 (98% H), 1319 (97% H), 1494 (×2, 98% H). In a polar crystal these are the transverse frequencies.", "Each element's frequency in cm⁻¹, if one of its atoms moved in every primitive cell, all in step, with the other atoms held, as a root mean square over sites and directions: K 124, H 1335 and F 331. The root mean square of all the frequencies at Γ, with the three acoustic ones as zero, is 710 cm⁻¹."]}, "run_times": {"this_calculation": ["Our DFT code, HSEsol DFPT Γ-point phonons with their ground state (8 atoms, 5×5×5 k-mesh): 3.6 min on 16 vCPUs (AMD EPYC)."]}}